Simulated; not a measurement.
{"formula": "RbTbIn2I6", "space_group": "R3", "property": "electric field gradients and quadrupole couplings", "method": {"name": "r²SCAN+rVV10", "program": "our DFT code", "known_error": "In our tests on 74 crystals, 83 quadrupole couplings of various elements lay typically 10% from the measured ones, and within 25% four times in five, though small ones can be far off."}, "notes": ["The gradients are for atoms at rest. Vzz is the tensor's principal value of largest size. A coupling is the size of eQVzz/h, for the isotope's tabulated quadrupole moment Q (Stone, IAEA, INDC(NDS)-0833, 2021). A site's number counts its element's sites in the structure's order.", "Spin–orbit coupling is left out, which can move the gradients at and beside In and I. In our tests it moved some heavy elements' by next to nothing, and Bi's in Bi₂Se₃ by over half.", "Any hyperfine field from the 4f moments of Tb is left out.", "The remaining notes are on the crystal's structure and ground state.", "Tb is calculated as trivalent, with its 4f electrons held in the core, so their moment and levels are left out. Its PAW file is pslibrary's, regenerated with an added f projector that was set by agreement with VASP.", "The ground state leaves out spin–orbit coupling, which may narrow its gap.", "The gap in r²SCAN+rVV10 is usually too narrow, but the 4f levels that are left out, above all Pr's and Tb's, can really lie inside a wide gap, and make the real one narrower still."], "caution": "Some of these results are doubtful; see the notes after them.", "structure": {"cell": {"a": 8.631, "c": 21.323}, "sites": [["Rb", "3a", 0, 0, 0], ["Tb", "3a", 0, 0, 0.4821], ["In", "3a", 0, 0, 0.2785], ["In", "3a", 0, 0, 0.7996], ["I", "9b", 0.0238, 0.7349, 0.3928], ["I", "9b", 0.0368, 0.3086, 0.5601]], "relaxed_in": "r²SCAN+rVV10", "starting_structure": "a calculated one from the Alexandria database"}, "values": {"sites": {"Rb": {"Vzz_1e21_V_per_m2": 1.99, "asymmetry": 0.0, "isotope": "87Rb", "quadrupole_coupling_size_MHz": 6.44, "highest_NQR_line_MHz": 3.22}, "Tb": {"Vzz_1e21_V_per_m2": null}, "In1": {"Vzz_1e21_V_per_m2": 0.096, "asymmetry": 0.0, "isotope": "115In", "quadrupole_coupling_size_MHz": 1.79, "highest_NQR_line_MHz": 0.298}, "In2": {"Vzz_1e21_V_per_m2": 0.97, "asymmetry": 0.0, "isotope": "115In", "quadrupole_coupling_size_MHz": 18.2, "highest_NQR_line_MHz": 3.03}, "I1": {"Vzz_1e21_V_per_m2": -12.2, "asymmetry": 0.55, "Vzz_axis": "at 89° to its shortest bond (to Tb)", "isotope": "127I", "quadrupole_coupling_size_MHz": 202, "highest_NQR_line_MHz": 57.7}, "I2": {"Vzz_1e21_V_per_m2": 11.2, "asymmetry": 0.94, "Vzz_axis": "towards a neighbouring Tb", "isotope": "127I", "quadrupole_coupling_size_MHz": 186, "highest_NQR_line_MHz": 49.7}}}, "ground_state": {"method": "r²SCAN+rVV10", "program": "our DFT code", "energy_above_hull_meV_per_atom": 63, "magnetic_order_without_4f_moments": "none"}, "notes_on_the_results": {"notes": ["In 10²¹ V/m², Vzz comes out as −0.87 (asymmetry 0.00) at Tb. That isn't given as a value, since the 4f electrons are frozen as a round shell, which leaves out their own gradient.", "By Löwdin's projections, I1's p orbital along the axis of Vzz holds 1.87 electrons, and the two across it 1.75 each on average; I2's p orbital along the axis of Vzz holds 1.73 electrons, and the two across it 1.82 each on average. These counts move charge from anions to cations, so they compare only between sites with like neighbours, and to about 0.03 electron. In our tests an imbalance of under 0.2 electron followed the gradient poorly.", "Where the asymmetry is near 1, Vzz's sign and axis say little.", "The remaining notes are on the crystal's structure and ground state.", "The crystal's relaxation moved far from the starting structure."]}, "run_times": {"this_property": ["Our DFT code, r²SCAN+rVV10 single point with electric field gradients (10 atoms, 98 k-points): 23 s on 4 vCPUs (AMD EPYC).", "Our DFT code, r²SCAN+rVV10 single point (10 atoms, 98 k-points): 30 s on 4 vCPUs (AMD EPYC).", "Together these used 3.5 vCPU-minutes."]}}